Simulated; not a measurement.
{"series": "the step the O vacancy + H₂ → 2 H on its cations, at the O vacancy of amorphous InGa₃Zn₂O₈ in a stack of amorphous Al₂O₃ on amorphous InGa₃Zn₂O₈, by its depth at interface 1, amorphous InGa₃Zn₂O₈ under amorphous Al₂O₃", "what_changes": "its depth, and with it the local bonds and strain, which differ from site to site", "about": "These values are gathered from the members' own records, and the series may have further members that aren't given here. A pair of members is compared in the methods that have both. The methods disagree on it if two put it in opposite orders, each by more than any stated margin, and it's otherwise too close to tell if one is within that margin. Signs are counted likewise. A percentage is null where the mean size is within the margin. Agreement between methods doesn't show that they're right.", "quantities": [{"quantity": "the barrier from the start, in eV", "methods_and_checks": ["Plane-wave PAW DFT, with waves that fade out about a cutoff of 510 eV and end at 561, the one k-point (¼, ¼, ¼) and 0.01 eV of Gaussian smearing. A learned potential proposed each route, and r²SCAN and HSE06 each relaxed its ends and its elastic band, unless a member's note says otherwise. The other hybrids are single points on HSE06's path, and the other functionals on r²SCAN's. Each member has its own lowest route, so the partner atoms can differ, as well as what the series changes. A route has a start and an end. Each is this route's own local minimum, with the reactants or the products side by side, and their lowest form can lie well under it. A site alone was relaxed once from the clean stack's structure, with no search for lower forms. Against 10 measured activation energies of H₂'s reaction with dangling bonds and of the H's loss, with zero-point terms, HSE06 was 0.35 eV off on average (16% of their size). That missed our marks, but beat predicting no change between like cases. The others' mean misses were: HISS 0.36 eV (17%), r²SCAN 0.39 eV (18%). At the Si and Ge of a channel, its barriers counted from H₂ in the gas were on average 0.33 eV too low (21%), and its energies to free an H atom 0.48 eV too high (18%). Some of the measured barriers count from H₂ dissolved in the oxide, which could move that first error by 0.1 eV (6%) either way. Those are all in Si, SiGe, SiC or SiO₂, and no other material's, passivant's or step's energy was checked."], "members": [{"member": "at a depth of 0.3 Å (O216, which was bonded to one Al, one Ga and one Zn)", "note": "In r²SCAN another route's end, with the products placed otherwise, lies 0.56 eV under this one's, so the barrier from there is that much higher.", "HSE06": 1.4, "HISS": 1.53, "r²SCAN": 1.39, "r²SCAN+rVV10": 1.4, "RPBE": 1.35}, {"member": "at a depth of 1.1 Å (O117, which was bonded to two Ga and one In)", "note": "The two paths differ in whether Ga29–O104, Al150–O236 and Ga3–O103 change, so some of the functionals' spread may come from that.", "HSE06": 0.69, "HISS": 0.79, "r²SCAN": 0.57, "r²SCAN+rVV10": 0.57, "RPBE": 0.56}, {"member": "at a depth of 2.6 Å (O74, which was bonded to two Zn and one Ga)", "note": "The two paths differ in whether Zn53–O253 changes, so some of the functionals' spread may come from that.", "HSE06": 1.1, "HISS": 1.16, "r²SCAN": 1.05, "r²SCAN+rVV10": 1.05, "RPBE": 1.13}, {"member": "at a depth of 4.9 Å (O75, which was bonded to one Ga, one In and one Zn)", "note": "The two paths differ in whether In33–O224 and Zn56–H271 change, so some of the functionals' spread may come from that.", "HSE06": 0.89, "HISS": 0.82, "r²SCAN": 0.81, "r²SCAN+rVV10": 0.82, "RPBE": 1.0}], "agreement": {"margin": 0.05, "all methods": {"on_each_member's_sign": {"agree": 4, "disagree": 0}, "on_each_pair's_order": {"agree": 5, "disagree": 0, "too_close_to_tell": 1}}, "HISS against HSE06": {"on_each_member's_sign": {"agree": 4, "disagree": 0}, "on_each_pair's_order": {"agree": 5, "disagree": 0, "too_close_to_tell": 1}, "mean_difference": 0.055, "mean_absolute_difference_as_percent_of_the_mean_size": 8.8, "mean_absolute_difference_in_changes_between_members_as_percent_of_their_mean_size": 27.4}, "r²SCAN against HSE06": {"on_each_member's_sign": {"agree": 4, "disagree": 0}, "on_each_pair's_order": {"agree": 6, "disagree": 0}, "mean_difference": -0.065, "mean_absolute_difference_as_percent_of_the_mean_size": 6.4, "mean_absolute_difference_in_changes_between_members_as_percent_of_their_mean_size": 15.4}, "r²SCAN+rVV10 against HSE06": {"on_each_member's_sign": {"agree": 4, "disagree": 0}, "on_each_pair's_order": {"agree": 6, "disagree": 0}, "mean_difference": -0.06, "mean_absolute_difference_as_percent_of_the_mean_size": 5.9, "mean_absolute_difference_in_changes_between_members_as_percent_of_their_mean_size": 16.2}, "RPBE against HSE06": {"on_each_member's_sign": {"agree": 4, "disagree": 0}, "on_each_pair's_order": {"agree": 6, "disagree": 0}, "mean_difference": -0.01, "mean_absolute_difference_as_percent_of_the_mean_size": 7.8, "mean_absolute_difference_in_changes_between_members_as_percent_of_their_mean_size": 34.2}}}, {"quantity": "the reverse barrier, in eV", "methods_and_checks": ["Plane-wave PAW DFT, with waves that fade out about a cutoff of 510 eV and end at 561, the one k-point (¼, ¼, ¼) and 0.01 eV of Gaussian smearing. A learned potential proposed each route, and r²SCAN and HSE06 each relaxed its ends and its elastic band, unless a member's note says otherwise. The other hybrids are single points on HSE06's path, and the other functionals on r²SCAN's. Each member has its own lowest route, so the partner atoms can differ, as well as what the series changes. A route has a start and an end. Each is this route's own local minimum, with the reactants or the products side by side, and their lowest form can lie well under it. A site alone was relaxed once from the clean stack's structure, with no search for lower forms. Against 10 measured activation energies of H₂'s reaction with dangling bonds and of the H's loss, with zero-point terms, HSE06 was 0.35 eV off on average (16% of their size). That missed our marks, but beat predicting no change between like cases. The others' mean misses were: HISS 0.36 eV (17%), r²SCAN 0.39 eV (18%). At the Si and Ge of a channel, its barriers counted from H₂ in the gas were on average 0.33 eV too low (21%), and its energies to free an H atom 0.48 eV too high (18%). Some of the measured barriers count from H₂ dissolved in the oxide, which could move that first error by 0.1 eV (6%) either way. Those are all in Si, SiGe, SiC or SiO₂, and no other material's, passivant's or step's energy was checked."], "members": [{"member": "at a depth of 0.3 Å (O216, which was bonded to one Al, one Ga and one Zn)", "note": "In r²SCAN another route's end, with the products placed otherwise, lies 0.56 eV under this one's, so the barrier from there is that much higher.", "HSE06": 0.79, "HISS": 0.96, "r²SCAN": 0.75, "r²SCAN+rVV10": 0.74, "RPBE": 0.57}, {"member": "at a depth of 1.1 Å (O117, which was bonded to two Ga and one In)", "note": "The two paths differ in whether Ga29–O104, Al150–O236 and Ga3–O103 change, so some of the functionals' spread may come from that.", "HSE06": 1.66, "HISS": 2.04, "r²SCAN": 1.44, "r²SCAN+rVV10": 1.4, "RPBE": 0.99}, {"member": "at a depth of 2.6 Å (O74, which was bonded to two Zn and one Ga)", "note": "The two paths differ in whether Zn53–O253 changes, so some of the functionals' spread may come from that.", "HSE06": 1.28, "HISS": 1.47, "r²SCAN": 1.16, "r²SCAN+rVV10": 1.15, "RPBE": 0.94}, {"member": "at a depth of 4.9 Å (O75, which was bonded to one Ga, one In and one Zn)", "note": "The two paths differ in whether In33–O224 and Zn56–H271 change, so some of the functionals' spread may come from that.", "HSE06": 1.11, "HISS": 1.28, "r²SCAN": 1.05, "r²SCAN+rVV10": 1.05, "RPBE": 1.06}], "agreement": {"margin": 0.05, "all methods": {"on_each_member's_sign": {"agree": 4, "disagree": 0}, "on_each_pair's_order": {"agree": 3, "disagree": 2, "too_close_to_tell": 1}}, "HISS against HSE06": {"on_each_member's_sign": {"agree": 4, "disagree": 0}, "on_each_pair's_order": {"agree": 6, "disagree": 0}, "mean_difference": 0.227, "mean_absolute_difference_as_percent_of_the_mean_size": 18.8, "mean_absolute_difference_in_changes_between_members_as_percent_of_their_mean_size": 23.4}, "r²SCAN against HSE06": {"on_each_member's_sign": {"agree": 4, "disagree": 0}, "on_each_pair's_order": {"agree": 6, "disagree": 0}, "mean_difference": -0.11, "mean_absolute_difference_as_percent_of_the_mean_size": 9.1, "mean_absolute_difference_in_changes_between_members_as_percent_of_their_mean_size": 21.6}, "r²SCAN+rVV10 against HSE06": {"on_each_member's_sign": {"agree": 4, "disagree": 0}, "on_each_pair's_order": {"agree": 6, "disagree": 0}, "mean_difference": -0.125, "mean_absolute_difference_as_percent_of_the_mean_size": 10.3, "mean_absolute_difference_in_changes_between_members_as_percent_of_their_mean_size": 25.2}, "RPBE against HSE06": {"on_each_member's_sign": {"agree": 4, "disagree": 0}, "on_each_pair's_order": {"agree": 3, "disagree": 2, "too_close_to_tell": 1}, "mean_difference": -0.32, "mean_absolute_difference_as_percent_of_the_mean_size": 26.4, "mean_absolute_difference_in_changes_between_members_as_percent_of_their_mean_size": 71.2}}}, {"quantity": "the reaction energy, in eV", "methods_and_checks": ["Plane-wave PAW DFT, with waves that fade out about a cutoff of 510 eV and end at 561, the one k-point (¼, ¼, ¼) and 0.01 eV of Gaussian smearing. A learned potential proposed each route, and r²SCAN and HSE06 each relaxed its ends and its elastic band, unless a member's note says otherwise. The other hybrids are single points on HSE06's path, and the other functionals on r²SCAN's. Each member has its own lowest route, so the partner atoms can differ, as well as what the series changes. A route has a start and an end. Each is this route's own local minimum, with the reactants or the products side by side, and their lowest form can lie well under it. A site alone was relaxed once from the clean stack's structure, with no search for lower forms. Against 10 measured activation energies of H₂'s reaction with dangling bonds and of the H's loss, with zero-point terms, HSE06 was 0.35 eV off on average (16% of their size). That missed our marks, but beat predicting no change between like cases. The others' mean misses were: HISS 0.36 eV (17%), r²SCAN 0.39 eV (18%). At the Si and Ge of a channel, its barriers counted from H₂ in the gas were on average 0.33 eV too low (21%), and its energies to free an H atom 0.48 eV too high (18%). Some of the measured barriers count from H₂ dissolved in the oxide, which could move that first error by 0.1 eV (6%) either way. Those are all in Si, SiGe, SiC or SiO₂, and no other material's, passivant's or step's energy was checked."], "members": [{"member": "at a depth of 0.3 Å (O216, which was bonded to one Al, one Ga and one Zn)", "note": "In r²SCAN another route's end, with the products placed otherwise, lies 0.56 eV under this one's, so the barrier from there is that much higher.", "HSE06": 0.61, "HISS": 0.58, "r²SCAN": 0.65, "r²SCAN+rVV10": 0.66, "RPBE": 0.78}, {"member": "at a depth of 1.1 Å (O117, which was bonded to two Ga and one In)", "note": "The two paths differ in whether Ga29–O104, Al150–O236 and Ga3–O103 change, so some of the functionals' spread may come from that.", "HSE06": -0.98, "HISS": -1.26, "r²SCAN": -0.86, "r²SCAN+rVV10": -0.83, "RPBE": -0.43}, {"member": "at a depth of 2.6 Å (O74, which was bonded to two Zn and one Ga)", "note": "The two paths differ in whether Zn53–O253 changes, so some of the functionals' spread may come from that.", "HSE06": -0.18, "HISS": -0.31, "r²SCAN": -0.12, "r²SCAN+rVV10": -0.1, "RPBE": 0.19}, {"member": "at a depth of 4.9 Å (O75, which was bonded to one Ga, one In and one Zn)", "note": "The two paths differ in whether In33–O224 and Zn56–H271 change, so some of the functionals' spread may come from that.", "HSE06": -0.22, "HISS": -0.46, "r²SCAN": -0.24, "r²SCAN+rVV10": -0.23, "RPBE": -0.06}], "agreement": {"margin": 0.05, "all methods": {"on_each_member's_sign": {"agree": 3, "disagree": 1}, "on_each_pair's_order": {"agree": 5, "disagree": 0, "too_close_to_tell": 1}}, "HISS against HSE06": {"on_each_member's_sign": {"agree": 4, "disagree": 0}, "on_each_pair's_order": {"agree": 5, "disagree": 0, "too_close_to_tell": 1}, "mean_difference": -0.17, "mean_absolute_difference_as_percent_of_the_mean_size": 34.2, "mean_absolute_difference_in_changes_between_members_as_percent_of_their_mean_size": 17.9}, "r²SCAN against HSE06": {"on_each_member's_sign": {"agree": 4, "disagree": 0}, "on_each_pair's_order": {"agree": 5, "disagree": 0, "too_close_to_tell": 1}, "mean_difference": 0.05, "mean_absolute_difference_as_percent_of_the_mean_size": 12.1, "mean_absolute_difference_in_changes_between_members_as_percent_of_their_mean_size": 9.1}, "r²SCAN+rVV10 against HSE06": {"on_each_member's_sign": {"agree": 4, "disagree": 0}, "on_each_pair's_order": {"agree": 5, "disagree": 0, "too_close_to_tell": 1}, "mean_difference": 0.0675, "mean_absolute_difference_as_percent_of_the_mean_size": 14.6, "mean_absolute_difference_in_changes_between_members_as_percent_of_their_mean_size": 10.6}, "RPBE against HSE06": {"on_each_member's_sign": {"agree": 3, "disagree": 1}, "on_each_pair's_order": {"agree": 5, "disagree": 0, "too_close_to_tell": 1}, "mean_difference": 0.312, "mean_absolute_difference_as_percent_of_the_mean_size": 62.8, "mean_absolute_difference_in_changes_between_members_as_percent_of_their_mean_size": 28.5}}}, {"quantity": "the top's height over the separated reactants, with the site neutral, any molecule in the gas and any carrier at the band edge of amorphous InGa₃Zn₂O₈, in eV", "methods_and_checks": ["Plane-wave PAW DFT, with waves that fade out about a cutoff of 510 eV and end at 561, the one k-point (¼, ¼, ¼) and 0.01 eV of Gaussian smearing. A learned potential proposed each route, and r²SCAN and HSE06 each relaxed its ends and its elastic band, unless a member's note says otherwise. The other hybrids are single points on HSE06's path, and the other functionals on r²SCAN's. Each member has its own lowest route, so the partner atoms can differ, as well as what the series changes. A route has a start and an end. Each is this route's own local minimum, with the reactants or the products side by side, and their lowest form can lie well under it. A site alone was relaxed once from the clean stack's structure, with no search for lower forms. Against 10 measured activation energies of H₂'s reaction with dangling bonds and of the H's loss, with zero-point terms, HSE06 was 0.35 eV off on average (16% of their size). That missed our marks, but beat predicting no change between like cases. The others' mean misses were: HISS 0.36 eV (17%), r²SCAN 0.39 eV (18%). At the Si and Ge of a channel, its barriers counted from H₂ in the gas were on average 0.33 eV too low (21%), and its energies to free an H atom 0.48 eV too high (18%). Some of the measured barriers count from H₂ dissolved in the oxide, which could move that first error by 0.1 eV (6%) either way. Those are all in Si, SiGe, SiC or SiO₂, and no other material's, passivant's or step's energy was checked."], "members": [{"member": "at a depth of 0.3 Å (O216, which was bonded to one Al, one Ga and one Zn)", "note": "In r²SCAN another route's end, with the products placed otherwise, lies 0.56 eV under this one's, so the barrier from there is that much higher.", "HSE06": 1.88, "HISS": 1.95, "r²SCAN": 1.77, "r²SCAN+rVV10": 1.65, "RPBE": 2.19}, {"member": "at a depth of 1.1 Å (O117, which was bonded to two Ga and one In)", "note": "The two paths differ in whether Ga29–O104, Al150–O236 and Ga3–O103 change, so some of the functionals' spread may come from that.", "HSE06": 1.16, "HISS": 1.15, "r²SCAN": 0.97, "r²SCAN+rVV10": 0.87, "RPBE": 1.39}, {"member": "at a depth of 2.6 Å (O74, which was bonded to two Zn and one Ga)", "note": "The two paths differ in whether Zn53–O253 changes, so some of the functionals' spread may come from that.", "HSE06": 1.54, "HISS": 1.53, "r²SCAN": 1.4, "r²SCAN+rVV10": 1.29, "RPBE": 1.98}, {"member": "at a depth of 4.9 Å (O75, which was bonded to one Ga, one In and one Zn)", "note": "The two paths differ in whether In33–O224 and Zn56–H271 change, so some of the functionals' spread may come from that.", "HSE06": 1.24, "HISS": 1.11, "r²SCAN": 1.1, "r²SCAN+rVV10": 1.01, "RPBE": 1.83}], "agreement": {"margin": 0.05, "all methods": {"on_each_member's_sign": {"agree": 4, "disagree": 0}, "on_each_pair's_order": {"agree": 5, "disagree": 0, "too_close_to_tell": 1}}, "HISS against HSE06": {"on_each_member's_sign": {"agree": 4, "disagree": 0}, "on_each_pair's_order": {"agree": 5, "disagree": 0, "too_close_to_tell": 1}, "mean_difference": -0.02, "mean_absolute_difference_as_percent_of_the_mean_size": 3.8, "mean_absolute_difference_in_changes_between_members_as_percent_of_their_mean_size": 24.4}, "r²SCAN against HSE06": {"on_each_member's_sign": {"agree": 4, "disagree": 0}, "on_each_pair's_order": {"agree": 6, "disagree": 0}, "mean_difference": -0.145, "mean_absolute_difference_as_percent_of_the_mean_size": 10.0, "mean_absolute_difference_in_changes_between_members_as_percent_of_their_mean_size": 9.8}, "r²SCAN+rVV10 against HSE06": {"on_each_member's_sign": {"agree": 4, "disagree": 0}, "on_each_pair's_order": {"agree": 6, "disagree": 0}, "mean_difference": -0.25, "mean_absolute_difference_as_percent_of_the_mean_size": 17.2, "mean_absolute_difference_in_changes_between_members_as_percent_of_their_mean_size": 8.1}, "RPBE against HSE06": {"on_each_member's_sign": {"agree": 4, "disagree": 0}, "on_each_pair's_order": {"agree": 6, "disagree": 0}, "mean_difference": 0.393, "mean_absolute_difference_as_percent_of_the_mean_size": 27.0, "mean_absolute_difference_in_changes_between_members_as_percent_of_their_mean_size": 49.2}}}]}